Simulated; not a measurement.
{"formula": "Bi2Te2Se", "space_group": "P2_1/m", "property": "effective masses", "method": {"name": "r²SCAN+rVV10 without spin–orbit coupling or phonons, as the bare bands' conductivity masses, averaged over each edge's carriers at 300 K", "program": "The DFT code and BoltzTraP2 26.3.1", "known_error": "In our tests on two lead chalcogenides, of whose gaps spin–orbit coupling takes much, masses without it were about four times the measured ones or more."}, "notes": ["A carrier's mass is the harmonic mean over directions.", "The distance to the next band is the least at one k-point, among the states within 0.1 eV of the edge.", "Coordinates of k are in the reciprocal axes of the conventional cell.", "The remaining notes are on the crystal's structure and ground state.", "The ground state's two gaps alone don't show whether spin–orbit coupling has inverted the bands.", "Without spin–orbit coupling, the gap in r²SCAN+rVV10 of a compound of Pb, Bi or Po can be far wider than the real one, as it is in PbTe and Bi₂Te₃.", "With spin–orbit coupling a gap in r²SCAN+rVV10 is usually too narrow, unless the bands are inverted, so it needn't be nearer the real one than the gap without."], "caution": "Some of these results are doubtful; see the notes after them.", "structure": {"cell": {"a": 6.26, "b": 4.349, "c": 12.386, "beta": 101.61}, "sites": [["Bi", "2e", 0.1125, 0.25, 0.1495], ["Bi", "2e", 0.2796, 0.25, 0.5878], ["Te", "2e", 0.6333, 0.25, 0.2397], ["Te", "2e", 0.8106, 0.25, 0.6152], ["Se", "2e", 0.7451, 0.25, 0.9628]], "relaxed_in": "r²SCAN+rVV10", "starting_structure": "a calculated one from the Alexandria database"}, "values": {"electron_mass_mₑ": 0.17, "electron_masses_by_direction_mₑ": {"at 2° from a": 0.063, "along b": 0.89, "at 2° from the normal to the ab plane": 2.3}, "electron_density_of_states_mass_mₑ": 1.0, "effective_density_of_conduction_states_at_300_K_per_cm3": 2.7e+19, "conduction_bottom_at": "near k = (0.5, 0.42, −0.5)", "distance_to_the_next_conduction_band_eV": 0.0, "hole_mass_mₑ": 0.69, "hole_masses_by_direction_mₑ": {"at 2° from a": 0.57, "along b": 0.68, "at 2° from the normal to the ab plane": 0.87}, "hole_density_of_states_mass_mₑ": 2.3, "effective_density_of_valence_states_at_300_K_per_cm3": 8.5e+19, "valence_top_at": "near k = (0.27, 0.1, −0.58)", "distance_to_the_next_valence_band_eV": 0.06}, "ground_state": {"method": "r²SCAN+rVV10", "program": "dft", "energy_above_hull_meV_per_atom": 95, "magnetic_order": "none"}, "notes_on_the_results": {"notes": ["Spin–orbit coupling, which is left out, takes much of HSE06's gap, so the real masses may be far from these, and even several times lighter.", "Spin–orbit coupling may invert these bands, which would make these masses false.", "The remaining notes are on the crystal's structure and ground state.", "Started from a learned potential's guess instead, DFT relaxes the crystal into another form, with space group P2_1/m and 34.88 Å³ per atom, which is 52 meV per atom lower.", "The crystal lies 95 meV per atom above another structure of this formula, one from the Materials Project in space group R-3m."]}, "run_times": {"this_property": ["r²SCAN+rVV10 single point with band energies, 6 runs (10 atoms, 72 k-points): from 10 s (bands at 56 k-points) to 28 s (bands at 320 k-points) on 16 vCPUs, summing to 2.2 min.", "r²SCAN+rVV10 single point with band energies (10 atoms, 72 k-points, bands at 1 k-point): 13 s on 4 vCPUs (AMD EPYC).", "BoltzTraP2, band interpolation and Boltzmann transport (10 atoms, 5 bands, 749 irreducible k-points): 27 s on 4 vCPUs (Intel Xeon).", "Together these used 38 vCPU-minutes."]}}